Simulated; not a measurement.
{"formula": "Ba4Nb2WO12", "space_group": "R3m", "property": "Pockels effect", "method": {"name": "r²SCAN perturbation theory for χ⁽²⁾, the Raman tensors, the Born charges and the vibrations at Γ, in a clamped cell at 0 K and at low optical frequency", "program": "The DFT code, with our own scripts for combining those by Veithen, Gonze and Ghosez's formula", "known_error": "In our tests on ten bulk crystals with gaps over 1.5 eV in r²SCAN, a main entry was typically 16% from the measured one and 0.6 to 1.3 times it, but three or four times off against films of AlN and GaN, and other entries were rougher."}, "notes": ["r is in Voigt's notation, with x along a and z along c. Symmetry gives the entries that aren't listed, and all change sign in the inverted crystal.", "Each largest value is over all polarisations of the light and directions of the field. The field's sense, which isn't given, is the one that makes r positive, and its parts' signs follow that.", "A field E changes the refractive index n by −n³rE/2.", "The values leave out spin–orbit coupling.", "The remaining notes are on the crystal's structure and ground state.", "In a wide-gap oxide of Ti, V, Nb, Ta, Mo or W, the gap in r²SCAN is typically 0 to 15% below the measured edge of absorption, by our tests."], "values": {"largest_r_pm_per_V": 3.77, "largest_n3r_pm_per_V": 38.2, "largest_n3r_over_the_permittivity_along_the_field_pm_per_V": 0.83, "of_the_largest_r": {"light_polarised": "at θ = 65° from z and φ = −30° from x", "field": "at θ = 80° from z and φ = −30° from x", "electrons_part_pm_per_V": -0.13, "ions_part_pm_per_V": 3.9, "clamped_permittivity_along_the_field": 191.0, "vibrations_that_give_most": [{"frequency_cm-1": 61, "part_pm_per_V": 3.02, "kinetic_energy": "68% on O and 27% on Ba"}]}, "of_the_largest_n3r_over_the_permittivity": {"light_polarised": "along c", "field": "along c", "refractive_index": 2.059, "r_pm_per_V": 2.13, "electrons_part_pm_per_V": 0.71, "ions_part_pm_per_V": 1.43, "clamped_permittivity_along_the_field": 22.4, "vibrations_that_give_most": [{"frequency_cm-1": 100, "part_pm_per_V": 1.94, "kinetic_energy": "89% on Ba"}, {"frequency_cm-1": 91, "part_pm_per_V": -1.81, "kinetic_energy": "93% on Ba"}]}, "r_pm_per_V": {"r22": 3.0, "r33": 2.13, "r51": 1.62, "r13": 0.35}, "electrons_parts_pm_per_V": {"r22": -0.13, "r33": 0.71, "r51": -0.05, "r13": -0.05}, "ions_parts_pm_per_V": {"r22": 3.13, "r33": 1.43, "r51": 1.68, "r13": 0.4}, "refractive_indices_for_light_polarised": {"across c": 2.187, "along c": 2.059}}, "structure": {"cell": {"a": 5.785, "c": 28.143}, "sites": [["Ba", "3a", 0, 0, 0], ["Ba", "3a", 0, 0, 0.1532], ["Ba", "3a", 0, 0, 0.4232], ["Ba", "3a", 0, 0, 0.5792], ["Nb", "3a", 0, 0, 0.2898], ["Nb", "3a", 0, 0, 0.7127], ["W", "3a", 0, 0, 0.8678], ["O", "9b", 0.1631, 0.8369, 0.3277], ["O", "9b", 0.1637, 0.8363, 0.7428], ["O", "9b", 0.1645, 0.8355, 0.9141], ["O", "9b", 0.1753, 0.8247, 0.503]], "relaxed_in": "r²SCAN", "starting_structure": "a calculated one from the Materials Project"}, "ground_state": {"method": "r²SCAN", "program": "dft", "energy_above_hull_meV_per_atom": 0, "magnetic_order": "none"}, "notes_on_the_results": {"notes": ["The electrons' response keeps r²SCAN's own gap, which is about 3.2 eV on its k-mesh, though a mesh can miss the band edges. The cell is clamped, as above its acoustic resonances, so the part that a piezoelectric strain adds is left out.", "An assumed error of 0.06 eV/Å² in the force constants could change the largest r by about 0.65 pm/V.", "The product n³r is largest for about the same light and field as r."]}, "run_times": {"this_property": ["r²SCAN DFPT Raman tensors and χ⁽²⁾ with their ground state (19 atoms, 3×3×3 k-mesh, 4×4×4 k-mesh for the density and further k-points of its own for the field's response): 73 s on 16 vCPUs (AMD EPYC).", "r²SCAN DFPT Γ-point phonons, permittivity and Born charges with their ground state (19 atoms, 32 k-points, further k-points of its own for the field's response): 35 s on 16 vCPUs (AMD EPYC).", "r²SCAN DFPT Γ-point phonons with their ground state (19 atoms, 196 k-points): 1.9 min on 16 vCPUs (AMD EPYC).", "Together these used 59 vCPU-minutes."]}}